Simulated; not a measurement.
{"formula": "YbCoB5O10", "space_group": "P2_1/c", "property": "altermagnetism and spin splitting", "method": {"name": "r²SCAN+U (U = 2.3 eV on Co)", "program": "dft", "known_error": "Its classing of a given order agreed with a second analysis for all 137 antiferromagnets in our tests, and r²SCAN overstated the largest splitting by 40% in the one metal that we set against photoemission (Yang et al., arXiv:2405.12575)."}, "notes": ["These values belong to the calculated collinear order, which may well not be the real one, and another order would have others.", "The remaining notes are on the crystal's structure and ground state.", "r²SCAN binds trivalent Yb too weakly, by about 0.6 eV for each Yb atom beyond its usual error, and divalent YbCl₂ by 0.4, in our tests against measurement. It also puts Yb's filled 4f levels too high, which narrows the gap of a compound of divalent Yb or closes it.", "Beside the open 4f shell of trivalent Ce, Eu or Yb, the gap in r²SCAN+U usually opens at the 4f levels, and was 4 to 8 times too narrow in our tests on five oxides.", "r²SCAN+U can choose the wrong magnetic order, or give one to a crystal that really has none."], "caution": "The crystal's structure or ground state is in some doubt; see the notes after the results.", "values": {"is_altermagnet": true, "largest_spin_moment_within_a_sphere_μB": 2.61, "wave_type": "d", "mean_splitting_in_the_top_1_eV_of_filled_states_eV": 0.01, "mean_splitting_in_the_bottom_1_eV_of_empty_states_eV": 0.004, "largest_splitting_in_those_filled_states_eV": 0.061, "is_clearly_below_other_sorts_of_order": false, "best_other_order_less_best_altermagnet_meV_per_magnetic_atom": 0.2}, "structure": {"cell": {"a": 8.485, "b": 7.597, "c": 12.191, "beta": 130.05}, "sites": [["Yb", "4e", 0.058, 0.1864, 0.2462], ["Co", "4e", 0.4681, 0.5977, 0.8683], ["B", "4e", 0.0815, 0.6763, 0.5996], ["B", "4e", 0.1503, 0.604, 0.9866], ["B", "4e", 0.2816, 0.0319, 0.0577], ["B", "4e", 0.3334, 0.5709, 0.2492], ["B", "4e", 0.4736, 0.1877, 0.9097], ["O", "4e", 0.024, 0.7336, 0.973], ["O", "4e", 0.1011, 0.113, 0.9235], ["O", "4e", 0.1143, 0.559, 0.8655], ["O", "4e", 0.1828, 0.6998, 0.2212], ["O", "4e", 0.2323, 0.5321, 0.6485], ["O", "4e", 0.3034, 0.5317, 0.117], ["O", "4e", 0.3093, 0.095, 0.7965], ["O", "4e", 0.3319, 0.6229, 0.5089], ["O", "4e", 0.4178, 0.1527, 0.4283], ["O", "4e", 0.4614, 0.1471, 0.144]], "relaxed_in": "r²SCAN+U (U = 2.3 eV on Co)", "starting_structure": "a measured one from the Crystallography Open Database"}, "ground_state": {"method": "r²SCAN+U", "program": "dft", "energy_above_hull_meV_per_atom": 2, "magnetic_order": "antiferromagnetic", "kind_of_order_is_decided_in_this_method": false}, "notes_on_the_results": {"notes": ["In the calculated order, Co spins are parallel out to 3.25 Å, and opposed in all of the Co–Co pairs at 5.00 Å and in all at 6.52 Å. In the calculated order, Yb spins are opposed in all of the Yb–Yb pairs at 3.94 Å. The real crystal's pattern can be another.", "It is an altermagnet, of d-wave type. No translation or inversion takes one spin's atoms to the other's, but a twofold screw rotation does. So the two spins' bands are split, with a sign that changes across two surfaces through Γ. Of the orders that were searched, the best that isn't an altermagnet lies within 1 meV per Yb or Co atom of it, which is too close to rank. That compares the best order of each sort on the structure and k-points of the search's rougher runs, and so leaves out what each gains by relaxing. An order that alternates from cell to cell is no altermagnet. For each of the 7 distinct ways to double the cell, the one that is most like this order was also run, with no atom moved from this order's own relaxed structure. The lowest of those, which alternates across the (010) planes, lies within 1 meV per Yb or Co atom of it, which is too close to rank. The energy that is given for the best other order counts the lowest of the doubled cells too.", "The splittings leave out spin–orbit coupling, and are between each band and the same band of the other spin at its k-point. A mean splitting is over a mesh of 251 k-points that is skewed to keep off the planes where symmetry allows no splitting. The largest splitting found in the top 1 eV of the filled states is 0.061 eV, between −0.95 and −0.88 eV from the valence top, at a point near k = (0.22, 0.27, 0.02). Bands are paired in order of energy, which understates a splitting where they cross. Here k is in the reciprocal axes of the conventional cell.", "The remaining notes are on the crystal's structure and ground state.", "The magnetic order is undecided, since the lowest states are too close to rank with confidence.", "The gap depends on the order: in r²SCAN+U and on the same k-points, another state, with a net moment of 2.0 μB per formula unit, has a gap that is 0.07 eV narrower.", "The ground state's band edges weren't searched for again with spin–orbit coupling, so its gap with that may be too wide."]}, "run_times": {"this_property": ["r²SCAN+U single point with band energies (68 atoms, 72 k-points, bands at 125 k-points, spin-polarised): 23 min on 16 vCPUs (Intel Xeon).", "r²SCAN+U single point, 4 runs (spin-polarised): from 5.8 min (68 atoms, 32 k-points) to 37 min (136 atoms, 16 k-points) on 16 vCPUs, summing to 79 min.", "r²SCAN+U single point, 4 runs (136 atoms, 16 k-points, spin-polarised): 33 to 77 min each on 32 vCPUs, summing to 3.7 h.", "r²SCAN+U single point, with its SCF unconverged, 4 runs (136 atoms, 16 k-points, spin-polarised): 24 to 35 min each on 16 vCPUs, summing to 1.8 h.", "Together these used 176 vCPU-hours."]}}